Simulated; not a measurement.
{"fragment": "I", "formula": "I", "covered_by": "I*, 10 in the cell, or 6.5 a nm²", "face": "TaSi₂(10-12)", "about": "Part of a network of reactions for the thermal atomic layer deposition of TaSi2 on itself. The slab was cut from the crystal at rev-vdW-DF2's lattice (a = 4.800, c = 6.586 Å), and is 7.6 Å thick, with its lowest 52% of atoms held and Si outermost. In rev-vdW-DF2 it had the lowest surface energy of 24 endings of 6 low-index faces that aren't polar, each in its smallest cell, at chemical potentials midway between those of the film's equilibria with its two neighbouring solids. In rev-vdW-DF2's tests of this slab with Cl, CO and an adatom, a finer k-mesh than the energies' moved an energy of adsorption by up to 0.009 eV (0.6%), a wider cell (where the site was the same) by 0.01 eV (0.7%), and more held layers by 0.06 eV (3.8%), where the percentages are of those energies' mean size.", "method": "Plane-wave PAW DFT in our DFT code. rev-vdW-DF2 made the structures and vibrations, from starts that learned potentials proposed, and r²SCAN+rVV10, optB88-vdW and RPBE are single points on those structures. optB88-vdW is close kin to rev-vdW-DF2, so their agreement shows little. RPBE has no dispersion, so it binds large fragments too weakly, to the slab and to each other. A star marks what is adsorbed. Energies are electronic, with no zero-point energy unless they say so. PET-MAD ran with D3 dispersion. The slab is Ta27Si60, with its lowest 45 atoms held, in a cell of 1.53 nm² by 22.5 Å, with a dipole correction. Its k-mesh is 2×2 shifted for structures and 3×3 shifted for energies, which are extrapolated from a Gaussian smearing of 0.2 eV. Each energy had a search for lower electronic states. rev-vdW-DF2's also tested for a magnet, and the other methods have spin only where it found one. In a bond or a structure the slab's atoms are marked (s) and the layer's (l), and z is from the slab's highest atom under the layer alone. Atoms count as bonded within 1.22 times the sum of their covalent radii plus 0.1 Å, and hollows of different stacking aren't told apart. Wavenumbers are with the slab held still, so by the reduced mass the stretch of a bond to one of its atoms is too low, by up to about half where that atom is much the lighter. The layer is held still too, so the stretch of a heavy atom's bond to one of its light atoms can be several times too low. The layer's copies are spectators, and whatever the equation names is added to them. Every structure has that same count, which stay whole on the slab but are arranged anew, and its energy is taken against the layer alone, as its own search arranged it, which needn't be the lowest way. What is added can squeeze the spectators into the rest of a small cell, which can cost more than on a wide face at this coverage. Only a metal atom that is added, bare or in a complex, may bond to spectators, and not if one of its ligands is their like. Any other bond to one counts as another species, and so as another step. Whether such a layer would form, or last at a process's temperature, isn't tested here.", "the_layer_alone_in_rev-vdW-DF2": {"copies_by_their_bonds": {"I to 1 Si and 1 Ta": 5, "I to 1 Si": 4, "I to 1 Ta": 1}, "it_rebuilds_the_face": "It moves atoms of the slab by up to about 0.8 Å."}, "known_errors": ["Against 9 binding energies of H, O and small molecules on Ru, Rh and Ir, derived from measurements, the mean absolute error was 0.33 eV (29% of the mean size) in rev-vdW-DF2, 0.49 (43%) in r²SCAN+rVV10, 0.33 (29%) in optB88-vdW and 0.29 (25%) in RPBE. In rev-vdW-DF2, all of them were too strong. RPBE's error is mostly that of NH₃ and two alkanes, which it binds too weakly or not at all. In rev-vdW-DF2, 7 differences between them of over 0.2 eV (0.61 on average) were 25% off, and 100% had the right sign. So rev-vdW-DF2 missed our pass mark (0.2 eV and 25%, with differences under 50% off and 85% right in sign). Trends between faces are barely tested. No measured case had a halogen, a precursor or a large ligand, or was on Mo or a compound.", "That check is of clean faces. Among spectators only two values were checked, water's binding among O on Ru and CO's barrier to burning among O on Rh (with 0.44 of a layer, against the measured 0.5), and the mean absolute error was 0.18 eV (20% of the mean size) in rev-vdW-DF2, 0.33 (37%) in r²SCAN+rVV10, 0.18 (21%) in optB88-vdW and 0.27 (30%) in RPBE. These are too few for a pass.", "A lower arrangement may exist. A fragment that is no step's reactant has seldom had such a start.", "Of 161 random states and tops on covered faces, a search twice as long from another seed found one lower by over 0.1 eV for 29 (18%), by 1.12 eV at most, and only a higher one for 25. It found one for 1 of the 2 that had none.", "In 14 random cases with no spin in the narrower cells, VASP's r²SCAN+rVV10 gave the saddles' heights over their two ends within 0.008 eV of this program's on average (1.0% of their mean size), and 0.04 eV at worst."], "search": "The learned potential PET-MAD relaxed 56 starts, and then 32 changes to the lowest. Some were set aside, as two spectators came within bonding distance (6 starts); a spectator rose out of contact with the slab (2 starts); it bonded to a spectator (1 start). Another learned potential relaxed the lowest again. DFT relaxed 5 of the proposed structures.", "reaction": "I(g) → I*", "its_energy_eV": {"covered": {"rev-vdW-DF2": -1.36, "r²SCAN+rVV10": -1.24, "optB88-vdW": -1.22, "RPBE": -0.25, "range": "1.11 eV, 109% of their mean size (0.14 eV without RPBE)", "signs": "agree"}, "clean": {"rev-vdW-DF2": -2.78, "r²SCAN+rVV10": -2.81, "optB88-vdW": -2.75, "RPBE": -2.03}}, "rise_from_the_clean_face_eV": {"rev-vdW-DF2": 1.42, "r²SCAN+rVV10": 1.57, "optB88-vdW": 1.53, "RPBE": 1.78, "range": "0.36 eV, 23% of their mean size (0.15 eV without RPBE)", "signs": "agree"}, "in_rev-vdW-DF2": {"bonded": "I to 1 Si and 2 Ta", "bonded_on_the_clean_face": "I to 1 Si and 2 Ta", "bonds_to_the_slab_Å": {"I1–Si(s)": [2.54], "I1–Ta(s)": [2.92, 3.07]}, "bader_charge_e": -0.28, "work_function_eV": {"the_layer_alone": 4.92, "with_it": 4.85}, "wavenumbers_cm-1": "65 94 146", "to_the_nearest_spectators_Å": ["I1–I(l) 3.36", "I1–I(l) 3.87", "I1–I(l) 3.90"], "structure_Å": "I1 0.00 0.00 1.00; Ta(s) -1.39 0.76 -1.63; Ta(s) 1.66 -0.43 -1.37; Si(s) -0.76 -1.62 -0.81; I(l) 2.26 2.20 2.17; I(l) -1.62 3.31 2.16; I(l) -3.78 0.35 1.88"}, "notes_on_the_results": {"doubts": ["I* on the clean face moves an atom of the slab by 1.39 Å, so it doesn't simply lie on the face as that was cut."]}, "run_times": ["a search for a fragment's layers with the learned potential PET-MAD (103 atoms): 1,424 s on 16 vCPUs (AMD EPYC).", "anneals by molecular dynamics, and relaxations with a learned potential, and not DFT (97 atoms): 120 s on one shared H100.", "relaxations with a learned potential, and not DFT, 2 runs (97 to 98 atoms): 1 to 2 s each on one shared H100.", "rev-vdW-DF2 relaxation of a slab in our DFT code, 10 runs (97 to 98 atoms): 100 to 199 s each on 16 vCPUs (AMD EPYC).", "rev-vdW-DF2 single point on a slab in our DFT code, with a search for lower electronic states, 4 runs (97 to 98 atoms): 46 to 455 s each on 16 vCPUs (AMD EPYC).", "a search for a fragment's poses with the learned potential PET-MAD (88 atoms): 120 s on 16 vCPUs (AMD EPYC).", "a search for a fragment's poses among spectators with the learned potential PET-MAD (98 atoms): 374 s on 16 vCPUs (AMD EPYC).", "r²SCAN+rVV10 single point on a slab in our DFT code, with a search for lower electronic states, 2 runs (97 to 98 atoms): 263 to 267 s each on 16 vCPUs (AMD EPYC).", "optB88-vdW single point on a slab in our DFT code, with a search for lower electronic states, 2 runs (97 to 98 atoms): 81 to 99 s each on 16 vCPUs (AMD EPYC).", "RPBE single point on a slab in our DFT code, with a search for lower electronic states, 2 runs (97 to 98 atoms): 76 to 86 s each on 16 vCPUs (AMD EPYC).", "rev-vdW-DF2 force constants of an adsorbate by finite differences in our DFT code (98 atoms): 184 s on 16 vCPUs (AMD EPYC)."]}